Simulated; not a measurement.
{"formula": "La15Mg4Al", "space_group": "P4/mmm", "property": "Bader charges", "method": {"name": "r²SCAN, with Bader's analysis of the density", "program": "our DFT code", "known_error": "In our tests on over 100 crystals, our DFT code's and VASP's mean charges of an element differed by 0.01 e in the median, and by about 0.3 e at most, in perchlorates, where our DFT code's match a calculation with all the electrons."}, "notes": ["Sites are numbered by element in the order of the structure's list, and are given only where an element's atoms differ by 0.05 e or more.", "A Bader charge is not an oxidation state: in a salt it's usually smaller, and in an alloy it also counts how the atoms share the space.", "Our own script averages the atoms' charges, and gives any maximum of the density on a bond between two like atoms of a non-metal or metalloid to those atoms.", "Electrons between the atoms, as in an electride, count as an atom's unless the density has a maximum there."], "caution": "The crystal's structure or ground state is in some doubt; see the notes after the results.", "structure": {"cell": {"a": 5.852, "c": 19.497}, "sites": [["La", "1a", 0, 0, 0], ["La", "2e", 0, 0.5, 0.5], ["La", "2g", 0, 0, 0.2], ["La", "2g", 0, 0, 0.3795], ["La", "4i", 0, 0.5, 0.0934], ["La", "4i", 0, 0.5, 0.3029], ["Mg", "2h", 0.5, 0.5, 0.1978], ["Mg", "2h", 0.5, 0.5, 0.4026], ["Al", "1c", 0.5, 0.5, 0]], "relaxed_in": "r²SCAN", "starting_structure": "a calculated one from the Alexandria database"}, "values": {"mean_charges_e": {"La": 0.24, "Mg": -0.5, "Al": -1.53}, "charges_of_unlike_sites_e": {"La1": 0.05, "La2": 0.54, "La3": 0.07, "La4": -0.33, "La5": 0.46, "La6": 0.27, "Mg1": -0.45, "Mg2": -0.56}, "mean_basin_volumes_Å3": {"La": 33.8, "Mg": 30.5, "Al": 38.2}}, "ground_state": {"method": "r²SCAN", "program": "our DFT code", "energy_above_hull_meV_per_atom": 87, "magnetic_order": "none"}, "notes_on_the_results": {"notes": ["The remaining notes are on the crystal's structure and ground state.", "Started from a learned potential's guess instead, DFT relaxes the crystal into another form, with space group P4/mmm and 33.20 Å³ per atom, which is 47 meV per atom lower, and which the energy above the hull doesn't count."]}, "run_times": {"this_property": ["Our DFT code, r²SCAN single point with Bader charges (20 atoms, 324 k-points): 29 s on 16 vCPUs (AMD EPYC)."]}}